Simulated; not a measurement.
{"formula": "Sc5Mg2Cu2In", "space_group": "P4/mbm", "property": "orbital make-up of the electronic states", "method": {"name": "r²SCAN, with Löwdin's projections of the states", "program": "our DFT code", "known_error": "In our tests on 61 crystals, our DFT code and VASP agreed within 0.05 eV on a centre and 1 point on a share nine times in ten, but another choice of orbitals often changes a share by 10 to 60% of itself, and typically moves a centre by 0.1 eV, or by 0.3 for an early metal's d and 0.7 for a metal's p."}, "notes": ["Our DFT code projects the states on free atoms' orbitals, made orthogonal by Löwdin's method, and our own script averages over energy, so counts and shares are approximate.", "A shell's centre is the mean energy of the middle 80% of its filled states, over all its element's atoms, and its marks are the means around their 10% and 90% points. Its count includes its share of the bonds, so a formally empty shell has one too.", "Energies are from the Fermi level, and states are counted down to −12 eV, or −17 for Sc 3d, In 5s and In 5p. A shell may have gaps between its marks, so its centre is a mean and needn't be a level. Weight in a distant band can pull a mark far out, and the centre too.", "Densities of states are of both spins, and are converged to about 5%, except beside narrow peaks and in dips. Those at the Fermi level are averaged over about 0.1 eV, so beside a steep edge they take in its tail.", "The rest of the states lies in shells that aren't named, such as most elements' outer s, or in no orbital, as between the atoms. Most metals' empty p shells aren't projected on, so their neighbours' counts and shares take in part of that weight.", "The d shell of Sc is wide enough to take in part of the neighbours' states, so its weight in the filled states and at the Fermi level can be too high.", "These states are calculated without spin–orbit coupling, which would split In 5p."], "values": {"filled_shells": {"Sc 3d": {"electrons_per_atom": 1.9, "centre_eV": -1.39, "lower_mark_eV": -3.9, "upper_mark_eV": -0.1}, "Cu 3d": {"electrons_per_atom": 9.6, "centre_eV": -3.79, "lower_mark_eV": -4.1, "upper_mark_eV": -3.5}, "In 5s": {"electrons_per_atom": 1.3, "centre_eV": -5.79, "lower_mark_eV": -7.3, "upper_mark_eV": -2.9}, "In 5p": {"electrons_per_atom": 3.0, "centre_eV": -1.95, "lower_mark_eV": -4.6, "upper_mark_eV": -0.4}}, "states_at_the_fermi_level_per_eV_per_atom": 0.9, "mean_states_per_eV_per_atom_in_ranges_from_the_fermi_level": {"−1.5 to 0 eV": 0.69, "−0.3 to 0 eV": 0.89, "0 to 0.3 eV": 0.74, "0 to 1.5 eV": 0.91}, "shares_at_the_fermi_level_percent": {"Sc 3d": 72, "In 5p": 5, "Cu 3d": 2, "the rest": 21}, "states_at_the_fermi_level_per_eV_per_atom_of_its_element": {"Sc 3d": 1.3, "Cu 3d": 0.071, "In 5s": 0.02, "In 5p": 0.43}}, "structure": {"cell": {"a": 11.259, "c": 3.433}, "sites": [["Sc", "2c", 0, 0.5, 0.5], ["Sc", "8j", 0.0706, 0.2089, 0.5], ["Mg", "4g", 0.1739, 0.6739, 0], ["Cu", "4g", 0.3739, 0.8739, 0], ["In", "2a", 0, 0, 0]], "relaxed_in": "r²SCAN", "starting_structure": "a calculated one from the Alexandria database"}, "ground_state": {"method": "r²SCAN", "program": "our DFT code", "energy_above_hull_meV_per_atom": 75, "magnetic_order": "none"}, "notes_on_the_results": {"notes": ["Within 1.5 eV of the Fermi level the density of states, per eV and atom and averaged over about 0.1 eV, is highest (1.32) at +0.90 eV. Within 1.5 eV of the Fermi level it is lowest (0.37) at the lower end of that range."]}, "run_times": {"this_property": ["Our DFT code, r²SCAN single point with density of states (20 atoms, 160 k-points, 684-point k-mesh for the density of states): 79 s on 16 vCPUs (Intel Xeon)."]}}